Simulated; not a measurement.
{"formula": "CaPd2As2", "space_group": "P4/mmm", "property": "Bader charges", "method": {"name": "r²SCAN, with Bader's analysis of the density", "program": "our DFT code", "known_error": "In our tests on over 100 crystals, our DFT code's and VASP's mean charges of an element differed by 0.01 e in the median, and by about 0.3 e at most, in perchlorates, where our DFT code's match a calculation with all the electrons."}, "notes": ["A Bader charge is not an oxidation state: in a salt it's usually smaller, and in an alloy it also counts how the atoms share the space.", "Our own script averages the atoms' charges, and gives any maximum of the density on a bond between two like atoms of a non-metal or metalloid to those atoms.", "Electrons between the atoms, as in an electride, count as an atom's unless the density has a maximum there."], "values": {"mean_charges_e": {"Ca": 1.47, "Pd": -0.27, "As": -0.47}, "mean_basin_volumes_Å3": {"Ca": 14.2, "Pd": 19.5, "As": 21.4}}, "structure": {"cell": {"a": 4.206, "c": 5.424}, "sites": [["Ca", "1a", 0, 0, 0], ["Pd", "2e", 0, 0.5, 0.5], ["As", "2h", 0.5, 0.5, 0.2332]], "relaxed_in": "r²SCAN", "starting_structure": "a calculated one from the Alexandria database"}, "ground_state": {"method": "r²SCAN", "program": "our DFT code", "energy_above_hull_meV_per_atom": 47, "magnetic_order": "none"}, "notes_on_the_results": {"notes": ["The remaining notes are on the crystal's structure and ground state.", "Another structure of this formula, one from the Materials Project in space group I4/mmm, lies 31 meV per atom below the crystal."]}, "run_times": {"this_property": ["Our DFT code, r²SCAN single point with Bader charges (5 atoms, 864 k-points): 21 s on 4 vCPUs (Intel Xeon)."]}}